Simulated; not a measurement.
{"formula": "NiRhAs", "space_group": "Pnma", "property": "optical response and colour of a metal", "method": {"name": "r²SCAN", "program": "dft", "known_error": "In our tests on 21 metals, its reflectance near 633 nm missed the measured one by 4 percentage points in the median, but by 19 to 28 in copper, TiN and AuAl₂, and in an earlier test by 38 in VN."}, "notes": ["The spectrum is that of independent particles, without local fields or spin–orbit coupling. The free electrons' damping isn't calculated, but taken as 0.1 eV. The transitions between bands are smeared by 0.1 eV, and their lifetimes, which would smooth peaks and dips, are left out.", "A reflectance is a flat surface's at normal incidence, and the colour is that of its mirror reflection in daylight. They and ε are means over polarisations. The film is free-standing and has that mean ε, and the sunlight is AM1.5G. The sphere is far smaller than the wavelength, and a value for a range is a mean over photon energy.", "The lowest plasmon is taken as the first energy at which ε₁ rises through zero with an ε₂ under 2, or under 5 if that zero is sharp. The strongest peak of energy loss can lie far higher. Over 8 eV ε₁ often grazes zero, so the plasmon can be many eV wide, and another zero could have counted. Its energy hasn't been tested against measurement."], "caution": "The crystal's structure or ground state is in some doubt; see the notes after the results.", "values": {"unscreened_plasma_energy_of_free_electrons_eV": 2.88, "least_unscreened_plasma_energy_over_polarisations_eV": 2.7, "polarisation_of_plasmon_and_onset": "along b", "lowest_plasmon_eV": 22.42, "interband_onset_eV": null, "reflectance_percent": {"450 nm": 51, "550 nm": 50, "633 nm": 52, "650 nm": 53}, "permittivity_at_633_nm": {"ε1": 3.4, "ε2": 21}, "interband_ε2": {"0.5 eV": 35, "0.75 eV": 29, "1 eV": 35, "1.25 eV": 27, "1.5 eV": 27, "2 eV": 20, "3 eV": 14, "5 eV": 7.5}, "colour_CIELAB": {"L*": 76, "a*": 0, "b*": 0, "C*": 0}, "sunlight_absorbed_by_an_opaque_piece_percent": 46, "daylight_through_a_10_nm_film_percent": 23, "width_of_hyperbolic_range_eV": 0.0, "absorption_of_a_small_sphere_in_water_um2_per_um3": {"400 to 700 nm": 14, "700 to 1350 nm": 4.3}, "mean_interband_ε2_from_800_to_2500_nm": 30}, "structure": {"cell": {"a": 6.134, "b": 3.641, "c": 7.01}, "sites": [["Ni", "4c", 0.1307, 0.25, 0.0635], ["Rh", "4c", 0.0405, 0.25, 0.6634], ["As", "4c", 0.2566, 0.25, 0.37]], "relaxed_in": "r²SCAN", "starting_structure": "a calculated one from the Alexandria database"}, "ground_state": {"method": "r²SCAN", "program": "dft", "energy_above_hull_meV_per_atom": 32, "magnetic_order": "none"}, "notes_on_the_results": {"notes": ["The free electrons' plasma energy is 2.88 eV (2.8 along a, 3.1 along b and 2.7 along c). The plasmon is given for light polarised along b, where the crystal conducts best. That polarisation's ε₁ first rises through zero at 0.73 eV, but with an ε₂ of 31 that is too damped to count as a plasmon. The lowest zero that is sharp, or has little loss, is the plasmon at 22.42 eV.", "Up to 8 eV, the mean ε₂ of the transitions between bands has local peaks of 35 at 1.0 eV and 9.8 at 6.2 eV. For light polarised along b, the ε₂ of the transitions between bands is already over 1 at 0.3 eV, the lowest energy that is looked at, so no onset is given. A clear window, in which it stays under 1 just above the plasmon, is looked for only where the plasmon lies under 5 eV.", "At 633 nm, depending on the polarisation, it reflects 54% along a, 51% along b and 50% along c, a contrast of 3 points by the unrounded values.", "The absorption of a small sphere of it in water has no strong, clear peak between 0.5 and 5 eV, but rises to 62 μm² per μm³ by 5 eV. The sphere's plasmon needs ε₁ near −3.5 and a small ε₂.", "From 4.23 eV to 5.11 eV, ε₁ is negative for one polarisation and positive for another, and that is the widest of several such stretches. But to count as hyperbolic it has to be larger in size than ε₂ in both, and no such range is 0.05 eV wide. Within that stretch it comes nearest at 4.78 eV, where ε is 0.97 + 9.5i along a, −1.5 + 8.9i along b and 1.6 + 11i along c.", "The remaining notes are on the crystal's structure and ground state.", "The crystal lies 32 meV per atom above another structure of this formula, a measured one (COD 9015763) in space group P4/nmm."]}, "run_times": {"this_property": ["r²SCAN single point with independent-particle optics (12 atoms, 360 k-points, 180-point k-mesh for the optics, 192 bands, k·p interpolation between the k-points): 3.2 min on 4 vCPUs (Intel Xeon)."]}}